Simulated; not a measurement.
{"formula": "Li4MnSi2O7", "space_group": "Cc", "property": "Bader charges", "method": {"name": "r²SCAN+U (U = 1.7 eV on Mn), with Bader's analysis of the density", "program": "our DFT code", "known_error": "In our tests on over 100 crystals, our DFT code's and VASP's mean charges of an element differed by 0.01 e in the median, and by about 0.3 e at most, in perchlorates, where our DFT code's match a calculation with all the electrons."}, "notes": ["Sites are numbered by element in the order of the structure's list, and are given only where an element's atoms differ by 0.05 e or more.", "A Bader charge is not an oxidation state: in a salt it's usually smaller, and in an alloy it also counts how the atoms share the space.", "Our own script averages the atoms' charges, and gives any maximum of the density on a bond between two like atoms of a non-metal or metalloid to those atoms.", "The remaining notes are on the crystal's structure and ground state.", "In our tests on oxides of divalent Mn or Ni, the gap in r²SCAN with a U was mostly too narrow, by up to 1.8 eV.", "r²SCAN+U can choose the wrong magnetic order, or give one to a crystal that really has none."], "caution": "The crystal's structure or ground state is in some doubt; see the notes after the results.", "structure": {"cell": {"a": 13.293, "b": 5.417, "c": 8.017, "beta": 95.31}, "sites": [["Li", "4a", 0, 0.1466, 0], ["Li", "4a", 0.0698, 0.3232, 0.3526], ["Li", "4a", 0.198, 0.3414, 0.0701], ["Li", "4a", 0.2711, 0.1896, 0.4238], ["Mn", "4a", 0.4255, 0.1589, 0.1469], ["Si", "4a", 0.1417, 0.17, 0.7103], ["Si", "4a", 0.3503, 0.3365, 0.775], ["O", "4a", 0.0551, 0.3122, 0.8073], ["O", "4a", 0.1135, 0.1156, 0.1764], ["O", "4a", 0.1651, 0.3159, 0.5435], ["O", "4a", 0.2504, 0.1857, 0.8427], ["O", "4a", 0.3183, 0.3777, 0.2403], ["O", "4a", 0.3831, 0.1986, 0.6075], ["O", "4a", 0.4424, 0.316, 0.9219]], "relaxed_in": "r²SCAN+U (U = 1.7 eV on Mn)", "starting_structure": "a calculated one from the Materials Project"}, "values": {"mean_charges_e": {"Li": 0.9, "Mn": 1.48, "Si": 3.3, "O": -1.67}, "charges_of_unlike_sites_e": {"O1": -1.64, "O2": -1.7, "O3": -1.69, "O4": -1.72, "O5": -1.64, "O6": -1.64, "O7": -1.64}, "mean_basin_volumes_Å3": {"Li": 3.1, "Mn": 11.9, "Si": 2.8, "O": 16.3}}, "ground_state": {"method": "r²SCAN+U", "program": "our DFT code", "energy_above_hull_meV_per_atom": 13, "magnetic_order": "ferromagnetic", "kind_of_order_is_decided_in_this_method": false}, "notes_on_the_results": {"notes": ["The remaining notes are on the crystal's structure and ground state.", "The magnetic order is undecided, since the lowest states are too close to rank with confidence.", "The gap depends on the order: in r²SCAN+U and on the same k-points, another state, with opposed spins and no net moment, has a gap that is 0.27 eV wider."]}, "run_times": {"this_property": ["Our DFT code, r²SCAN+U single point with Bader charges (28 atoms, 192 k-points, spin-polarised): 1.8 min on 16 vCPUs (Intel Xeon)."]}}